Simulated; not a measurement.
{"formula": "C14H9Cl2NO", "space_group": "P2_1", "property": "electric field gradients and quadrupole couplings", "method": {"name": "r²SCAN+rVV10", "program": "dft", "known_error": "In our tests on 74 crystals, 83 quadrupole couplings of various elements lay typically 10% from the measured ones, and within 25% four times in five, though small ones can be far off."}, "notes": ["The gradients are for atoms at rest. Vzz is the tensor's principal value of largest size. A coupling is the size of eQVzz/h, for the isotope's tabulated quadrupole moment Q (Stone, IAEA, INDC(NDS)-0833, 2021). A site's number counts its element's sites in the structure's order.", "Our tests had no ²H, and no ¹⁴N in a molecule. Where water or a CH₃, NH₃ or NH₄ group turns, a measured coupling is an average, and can be far smaller.", "The remaining notes are on the crystal's structure and ground state.", "In a crystal of molecules, the gap in r²SCAN+rVV10 was typically 35 to 45% narrower than by G₀W₀ in our tests."], "caution": "Some of these results are doubtful; see the notes after them.", "structure": {"cell": {"a": 7.018, "b": 7.932, "c": 10.768, "beta": 104.8}, "sites": [["C", "2a", 0.0119, 0, 0.4929], ["C", "2a", 0.0388, 0.4625, 0.3938], ["C", "2a", 0.1184, 0.4603, 0.6237], ["C", "2a", 0.1845, 0.9533, 0.9745], ["C", "2a", 0.1863, 0.1295, 0.9764], ["C", "2a", 0.2196, 0.3903, 0.3956], ["C", "2a", 0.301, 0.3858, 0.6292], ["C", "2a", 0.3154, 0.8673, 0.0712], ["C", "2a", 0.3166, 0.216, 0.0749], ["C", "2a", 0.35, 0.3547, 0.5131], ["C", "2a", 0.3464, 0.6833, 0.0972], ["C", "2a", 0.4475, 0.9568, 0.1682], ["C", "2a", 0.4507, 0.1311, 0.1731], ["C", "2a", 0.4861, 0.1762, 0.7818], ["H", "2a", 0.0672, 0.9909, 0.6961], ["H", "2a", 0.0829, 0.884, 0.8987], ["H", "2a", 0.0887, 0.2005, 0.9002], ["H", "2a", 0.1533, 0.0559, 0.4957], ["H", "2a", 0.2175, 0.6209, 0.116], ["H", "2a", 0.2629, 0.3635, 0.3082], ["H", "2a", 0.3179, 0.3524, 0.0747], ["H", "2a", 0.3864, 0.6138, 0.0199], ["H", "2a", 0.4472, 0.7003, 0.7516], ["O", "2a", 0.4102, 0.0524, 0.7235], ["N", "2a", 0.4338, 0.3422, 0.7464], ["Cl", "2a", 0.0512, 0.5024, 0.7647], ["Cl", "2a", 0.42, 0.7752, 0.4826]], "relaxed_in": "r²SCAN+rVV10", "starting_structure": "a measured one from the Crystallography Open Database"}, "values": {"sites": {"C1": {"Vzz_1e21_V_per_m2": 2.71, "asymmetry": 0.37}, "C2": {"Vzz_1e21_V_per_m2": 3.22, "asymmetry": 0.05}, "C3": {"Vzz_1e21_V_per_m2": -3.35, "asymmetry": 0.74}, "C4": {"Vzz_1e21_V_per_m2": 2.73, "asymmetry": 0.14}, "C5": {"Vzz_1e21_V_per_m2": 2.47, "asymmetry": 0.09}, "C6": {"Vzz_1e21_V_per_m2": 2.47, "asymmetry": 0.34}, "C7": {"Vzz_1e21_V_per_m2": 1.75, "asymmetry": 0.92}, "C8": {"Vzz_1e21_V_per_m2": 2.02, "asymmetry": 0.58}, "C9": {"Vzz_1e21_V_per_m2": 2.87, "asymmetry": 0.11}, "C10": {"Vzz_1e21_V_per_m2": -3.2, "asymmetry": 0.68}, "C11": {"Vzz_1e21_V_per_m2": 0.63, "asymmetry": 0.81}, "C12": {"Vzz_1e21_V_per_m2": -3.16, "asymmetry": 0.05}, "C13": {"Vzz_1e21_V_per_m2": 2.21, "asymmetry": 0.28}, "C14": {"Vzz_1e21_V_per_m2": 3.31, "asymmetry": 0.83}, "H1": {"Vzz_1e21_V_per_m2": 2.85, "asymmetry": 0.05, "isotope": "2H", "quadrupole_coupling_size_MHz": 0.197, "highest_NQR_line_MHz": 0.15}, "H2": {"Vzz_1e21_V_per_m2": 2.87, "asymmetry": 0.07, "isotope": "2H", "quadrupole_coupling_size_MHz": 0.198, "highest_NQR_line_MHz": 0.152}, "H3": {"Vzz_1e21_V_per_m2": 2.88, "asymmetry": 0.07, "isotope": "2H", "quadrupole_coupling_size_MHz": 0.199, "highest_NQR_line_MHz": 0.153}, "H4": {"Vzz_1e21_V_per_m2": 2.88, "asymmetry": 0.06, "isotope": "2H", "quadrupole_coupling_size_MHz": 0.199, "highest_NQR_line_MHz": 0.152}, "H5": {"Vzz_1e21_V_per_m2": 2.76, "asymmetry": 0.03, "isotope": "2H", "quadrupole_coupling_size_MHz": 0.191, "highest_NQR_line_MHz": 0.144}, "H6": {"Vzz_1e21_V_per_m2": 2.88, "asymmetry": 0.08, "isotope": "2H", "quadrupole_coupling_size_MHz": 0.199, "highest_NQR_line_MHz": 0.153}, "H7": {"Vzz_1e21_V_per_m2": 2.95, "asymmetry": 0.05, "isotope": "2H", "quadrupole_coupling_size_MHz": 0.204, "highest_NQR_line_MHz": 0.155}, "H8": {"Vzz_1e21_V_per_m2": 2.72, "asymmetry": 0.02, "isotope": "2H", "quadrupole_coupling_size_MHz": 0.188, "highest_NQR_line_MHz": 0.142}, "H9": {"Vzz_1e21_V_per_m2": 2.84, "asymmetry": 0.07, "isotope": "2H", "quadrupole_coupling_size_MHz": 0.196, "highest_NQR_line_MHz": 0.151}, "O": {"Vzz_1e21_V_per_m2": -14.4, "asymmetry": 0.11, "isotope": "17O", "quadrupole_coupling_size_MHz": 8.89, "highest_NQR_line_MHz": 2.66}, "N": {"Vzz_1e21_V_per_m2": -8.63, "asymmetry": 0.18, "isotope": "14N", "quadrupole_coupling_size_MHz": 4.27, "highest_NQR_line_MHz": 3.39}, "Cl1": {"Vzz_1e21_V_per_m2": 35.7, "asymmetry": 0.15, "Vzz_axis": "towards a neighbouring C", "isotope": "35Cl", "quadrupole_coupling_size_MHz": 70.6, "highest_NQR_line_MHz": 35.4}, "Cl2": {"Vzz_1e21_V_per_m2": 36.3, "asymmetry": 0.14, "Vzz_axis": "towards a neighbouring C", "isotope": "35Cl", "quadrupole_coupling_size_MHz": 71.6, "highest_NQR_line_MHz": 35.9}}}, "ground_state": {"method": "r²SCAN+rVV10", "program": "dft", "energy_above_hull_meV_per_atom": 269, "magnetic_order": "none"}, "notes_on_the_results": {"notes": ["By Löwdin's projections, Cl1's p orbital along the axis of Vzz holds 1.27 electrons, and the two across it 1.93 each on average; Cl2's p orbital along the axis of Vzz holds 1.26 electrons, and the two across it 1.93 each on average. These counts move charge from anions to cations, so they compare only between sites with like neighbours, and to about 0.03 electron. In our tests such counts followed large changes of a gradient, but not always those of about 10%.", "Where the asymmetry is near 1, Vzz's sign and axis say little."]}, "run_times": {"this_property": ["r²SCAN+rVV10 single point with electric field gradients (54 atoms, 72 k-points): 24 s on 16 vCPUs (Intel Xeon).", "r²SCAN+rVV10 single point (54 atoms, 72 k-points): 49 s on 16 vCPUs (Intel Xeon).", "Together these used 19 vCPU-minutes."]}}